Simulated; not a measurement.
{"formula": "MoSBr3", "space_group": "C2/c", "property": "relaxed structure and formation energy", "method": {"name": "r²SCAN+U+rVV10 (U = 2.7 eV on Mo)", "program": "dft", "known_error": "On oxides and halides with a U in our tests, it missed measured formation enthalpies by 0.03 eV per atom and volumes by 2% on average. Its competing phases and elements may have used any of our builds. Put on one zero, their energies agreed within 0.13 meV per atom in nine of ten, but about one magnetic run in fifty ended in another state."}, "notes": ["The hull is built from a list of measured and predicted phases of these elements, in the same method. Most of those were relaxed by a learned potential and then loosely by DFT, which in a few left the potential's cell as it was.", "The energies of the metals with a U, and of O₂, F₂ and Cl₂, each have a shift that is fitted to measured formation enthalpies.", "A label such as Br1 counts that element's sites, in the structure's order.", "Our list of phases has no other structure of this formula, so none was compared.", "Its gap is called direct or indirect in the zone of the magnetic cell, which is twice as large as the crystal's primitive cell and folds its bands.", "r²SCAN+U+rVV10 can choose the wrong magnetic order, or give one to a crystal that really has none."], "caution": "Some of these results are doubtful; see the notes after them.", "structure": {"cell": {"a": 6.571, "b": 12.884, "c": 12.995, "beta": 99.76}, "sites": [["Mo", "8f", 0.0706, 0.0499, 0.1479], ["S", "8f", 0.1477, 0.1802, 0.287], ["Br", "8f", 0.146, 0.1096, 0.5335], ["Br", "8f", 0.1262, 0.3608, 0.9115], ["Br", "8f", 0.2519, 0.0607, 0.8057]], "relaxed_in": "r²SCAN+U+rVV10 (U = 2.7 eV on Mo)", "before_relaxation": {"source": "a calculated one from the Alexandria database", "space_group": "C2/c", "cell": {"a": 7.25, "b": 14.242, "c": 12.789, "beta": 94.56}, "sites": [["Mo", "8f", 0.0618, 0.049, 0.1504], ["S", "8f", 0.131, 0.1702, 0.2826], ["Br", "8f", 0.1187, 0.1004, 0.5296], ["Br", "8f", 0.1487, 0.3855, 0.9202], ["Br", "8f", 0.2304, 0.0485, 0.798]]}}, "values": {"formation_energy_eV_per_atom": -0.572, "energy_above_hull_meV_per_atom": 144, "band_gap_eV": 1.7, "gap_is_direct": true, "least_direct_gap_eV": 1.7, "density_g_per_cm3": 4.5, "volume_Å3_per_atom": 27.11, "magnetic_order": "antiferromagnetic", "kind_of_order_is_decided_in_this_method": true, "net_moment_μB_per_formula_unit": 0.0, "dimensions_of_bonding": 1, "is_polar": false, "nearest_neighbours_Å": {"S–S": 2.01, "Mo–S": 2.45, "Mo–Br": 2.53}, "neighbours": {"Mo": "2 S at 2.45 and 2.46 Å, 5 Br at 2.53 to 2.71 Å and 1 Mo at 2.96 Å", "S": "1 S at 2.01 Å and 2 Mo at 2.45 and 2.46 Å", "Br1": "2 Mo at 2.63 and 2.65 Å (99° apart)", "Br2": "1 Mo at 2.53 Å", "Br3": "2 Mo at 2.61 and 2.71 Å (68° apart)"}, "lowest_mixture_of_other_formulas": [{"formula": "MoBr3", "space_group": "R-3", "share_of_atoms": 0.8, "formation_energy_eV_per_atom": -0.895, "structure_is_by_analogy": true}, {"formula": "S", "share_of_atoms": 0.2}], "energy_above_that_mixture_meV_per_atom": 144}, "notes_on_the_results": {"notes": ["DFT reaches this structure both by itself and after a learned potential has taken the relaxation's first steps. No distortion of lower symmetry was looked for, except any that an order of spins or orbitals brings, so the crystal may be unstable against one.", "Through its 2 S and 5 Br, Mo shares a face with 1 Mo, and an edge with 1 Mo.", "The strongest bonds, judged by their lengths, form chains, and the shortest contact between those is S–Br at 3.33 Å.", "The formation energy is relative to Mo's fitted energy, orthorhombic S₈ and solid Br₂.", "Occupations of the d shells' natural orbitals, out of 1 for each spin, with U = 2.7 eV on Mo: Mo, majority 0.99, 0.93, 0.59, 0.44, 0.41 and minority 0.38, 0.35, 0.33, 0.19, 0.14.", "The electrons with a U may settle in several states, and this is the lowest that a search found in this cell.", "A U works against bonds between atoms of Mo or W, and favours moments in their place. In our tests the U stretched the Mo–Mo pairs of four halides 0.6 to 0.7 Å beyond their measured lengths, which r²SCAN alone missed by 0.2 to 0.3. It stretched two other crystals' by 0.2, and left several as they were. In this crystal, atoms of Mo or W have moments, and their polyhedra share edges or faces. Not all such neighbours really bond. But if these do, their moments, their couplings and the gap may be false, and a form with shorter bonds may be more stable.", "The gap in r²SCAN+U+rVV10 may be too narrow, but a U on Mo or W can also open a gap in a crystal that is really a metal."]}, "run_times": {"relaxation_and_ground_state": ["The learned potential PET-MAD, first guess at the structure, which DFT may not use (20 atoms): 16 s on 4 vCPUs (AMD EPYC).", "r²SCAN+U+rVV10 single point, 40 runs (spin-polarised): from 8 s (20 atoms, 24 k-points) to 73 s (40 atoms, 54 k-points, light settings) on 16 vCPUs, summing to 15 min.", "r²SCAN+U+rVV10 single point (20 atoms, 24 k-points, light settings): 21 s on 4 vCPUs (Intel Xeon).", "r²SCAN+U+rVV10 search for the lowest filling of the orbitals, 4 runs (20 atoms, spin-polarised, light settings): from 34 s to 14 min (both of those: 9 k-points) on 4 vCPUs (Intel Xeon), summing to 35 min.", "r²SCAN+U+rVV10 search for the lowest filling of the orbitals (40 atoms, 4 k-points, spin-polarised, light settings): 52 s on 16 vCPUs (Intel Xeon).", "r²SCAN+U+rVV10 relaxation, 15 runs (spin-polarised): from 7 s (20 atoms, 12 k-points, 2 steps) to 2.0 min (20 atoms, 24 k-points, 24 steps) on 16 vCPUs (Intel Xeon), summing to 12 min.", "r²SCAN+U+rVV10 single point with band energies, 2 runs (40 atoms, 45 k-points, spin-polarised): 62 s (bands at 25 k-points) and 1.7 min (bands at 36 k-points) on 16 vCPUs (Intel Xeon).", "Together these used 10 vCPU-hours."]}}